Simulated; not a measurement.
{"formula": "SrYAgSe3", "space_group": "P2_1/m", "property": "effective masses", "method": {"name": "r²SCAN+rVV10 without spin–orbit coupling or phonons, as the bare bands' conductivity masses, averaged over each edge's carriers at 300 K", "program": "The DFT code and BoltzTraP2 26.3.1", "known_error": "In our tests against HSE06 with spin–orbit coupling, r²SCAN's mean masses were 8% off for the electrons of 12 semiconductors and 13% off for the holes of nine, which were mostly too light."}, "notes": ["A carrier's mass is the harmonic mean over directions.", "The distance to the next band is the least at one k-point, among the states within 0.1 eV of the edge.", "Coordinates of k are in the reciprocal axes of the conventional cell.", "The remaining notes are on the crystal's structure and ground state.", "r²SCAN+rVV10 puts Cu's and Ag's filled d levels too high, so such a compound's gap is typically 0.6 to 1.1 eV too narrow, and can close."], "caution": "The crystal's structure or ground state is in some doubt; see the notes after the results.", "structure": {"cell": {"a": 8.379, "b": 4.149, "c": 9.244, "beta": 104.37}, "sites": [["Ag", "2e", 0.0893, 0.25, 0.0845], ["Sr", "2e", 0.2002, 0.25, 0.7439], ["Y", "2e", 0.6772, 0.25, 0.6649], ["Se", "2e", 0.0963, 0.25, 0.3713], ["Se", "2e", 0.5617, 0.25, 0.3439], ["Se", "2e", 0.7388, 0.25, 0.9836]], "relaxed_in": "r²SCAN+rVV10", "starting_structure": "a calculated one from the Open Quantum Materials Database"}, "values": {"electron_mass_mₑ": 0.46, "electron_masses_by_direction_mₑ": {"along b": 0.32, "at 5° from a": 0.34, "at 5° from the normal to the ab plane": 2.1}, "electron_density_of_states_mass_mₑ": 0.58, "effective_density_of_conduction_states_at_300_K_per_cm3": 1.1e+19, "conduction_bottom_at": "zone-boundary point k = (0, 0, 0.5)", "distance_to_the_next_conduction_band_eV": 0.38, "hole_mass_mₑ": 0.86, "hole_masses_by_direction_mₑ": {"along b": 0.34, "at 4° from the normal to the bc plane": 2.4, "at 4° from c": 10}, "hole_density_of_states_mass_mₑ": 1.6, "effective_density_of_valence_states_at_300_K_per_cm3": 5.1e+19, "valence_top_at": "Γ", "distance_to_the_next_valence_band_eV": 0.23}, "ground_state": {"method": "r²SCAN+rVV10", "program": "dft", "energy_above_hull_meV_per_atom": 0, "magnetic_order": "none"}, "notes_on_the_results": {"notes": ["The remaining notes are on the crystal's structure and ground state.", "The crystal's relaxation moved far from the starting structure."]}, "run_times": {"this_property": ["r²SCAN+rVV10 single point with band energies, 6 runs (12 atoms, 36 k-points): from 8 s (bands at 52 k-points) to 21 s (bands at 320 k-points) on 16 vCPUs (AMD EPYC), summing to 97 s.", "BoltzTraP2, band interpolation and Boltzmann transport (12 atoms, 5 bands, 686 irreducible k-points): 26 s on 4 vCPUs (AMD EPYC).", "Together these used 28 vCPU-minutes."]}}